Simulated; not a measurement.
{"formula": "Li2SrNb2O7", "space_group": "I4/mmm", "property": "phonon spectrum", "method": {"name": "harmonic phonons by finite displacements in r²SCAN", "program": "Our DFT code for the forces and phonopy 4.13 for the interpolation, with our own scripts for the force constants and sums", "known_error": "In our tests of r²SCAN, 11 of 136 crystals with a measured structure had an imaginary mode, and in 7 crystals whose lowest mode was at 20i to 73i cm⁻¹, VASP's lay within 9 cm⁻¹ of it."}, "notes": ["The force constants are from frozen waves at 4 distinct wavevectors, on a superlattice that is at least 7 Å across.", "The LO–TO splitting is from Born charges and ε∞ found by perturbation theory in our DFT code with r²SCAN.", "The optical frequencies at Γ are without the shift of the longitudinal modes.", "The zone's boundary is listed only where a wave doubles the cell.", "The dispersion's lines are in the reciprocal axes of the conventional cell, and run from Γ up to the wave that doubles the primitive cell. A point with * is interpolated, which is least sure for the lowest branches, and can make a real mode imaginary. At ζ = 0 the longitudinal modes have their shift for that direction. On a superlattice under 10 Å across, a low mode with * can be off by half or more, as one was in our test of HfVGe.", "A negative frequency is an imaginary one.", "Wavevectors q are in the reciprocal axes of the conventional cell.", "The remaining notes are on the crystal's structure and ground state.", "A measured crystal that otherwise matches it is reported with a distortion to a lower symmetry, which the calculated one lacks.", "The gap in r²SCAN is typically 20 to 30% too narrow, by our tests."], "caution": "Some of these results are doubtful; see the notes after them.", "structure": {"cell": {"a": 3.959, "c": 18.013}, "sites": [["Li", "4d", 0, 0.5, 0.25], ["Sr", "2a", 0, 0, 0], ["Nb", "4e", 0, 0, 0.3837], ["O", "2b", 0, 0, 0.5], ["O", "4e", 0, 0, 0.2801], ["O", "8g", 0, 0.5, 0.1058]], "relaxed_in": "r²SCAN", "starting_structure": "a calculated one from the Materials Project"}, "values": {"has_imaginary_modes": true, "most_imaginary_frequency_cm-1": -106, "most_imaginary_at": "q = (1/2, 1/2, 0)", "highest_frequency_cm-1": 901, "optical_frequencies_at_gamma_cm-1": [-77, -77, 25, 25, 122, 122, 154, 154, 155, 164, 168, 170, 196, 196, 247, 270, 270, 304, 343, 343, 352, 352, 404, 404, 435, 439, 538, 538, 540, 553, 553, 771, 793], "highest_longitudinal_frequency_at_gamma_cm-1": 837, "frequencies_at_zone_boundary_cm-1": {"q = (1/2, 1/2, 0)": [-106, 57, 62, 78, 110, 120, 123, 127, 142, 216, 241, 249, 253, 260, 284, 284, 295, 358, 360, 393, 397, 408, 420, 422, 425, 431, 438, 442, 446, 463, 541, 554, 710, 714, 896, 901], "q = (0, 0, 1)": [-56, -56, 32, 32, 56, 87, 87, 124, 124, 127, 127, 152, 155, 163, 203, 203, 244, 244, 272, 292, 330, 343, 343, 361, 361, 405, 405, 422, 468, 534, 534, 556, 556, 714, 790, 839], "q = (1/2, 0, 1/2)": [-49, 33, 34, 100, 107, 112, 126, 166, 184, 191, 193, 246, 253, 265, 268, 280, 302, 309, 311, 323, 336, 368, 370, 374, 386, 408, 428, 436, 482, 502, 506, 529, 708, 712, 851, 852]}, "dispersion_cm-1": {"(ζ, 0, 0)": {"ζ = 0": [-77, 0, 0, 0, 25, 25, 121, 122, 154, 154, 155, 164, 168, 170, 188, 196, 247, 251, 270, 304, 331, 343, 343, 352, 404, 404, 435, 439, 439, 538, 538, 540, 553, 771, 793, 834], "ζ = 1/2*": [-39, 33, 34, 99, 107, 114, 116, 156, 191, 193, 218, 224, 246, 255, 280, 288, 299, 306, 314, 322, 339, 364, 368, 370, 395, 405, 431, 432, 482, 502, 506, 529, 707, 713, 851, 852], "ζ = 1": [-56, -56, 32, 32, 56, 87, 87, 124, 124, 127, 127, 152, 155, 163, 203, 203, 244, 244, 272, 292, 330, 343, 343, 361, 361, 405, 405, 422, 468, 534, 534, 556, 556, 714, 790, 839]}, "(ζ, ζ, 0)": {"ζ = 0": [-77, 0, 0, 0, 25, 25, 121, 122, 154, 154, 155, 164, 168, 170, 188, 196, 247, 251, 270, 304, 331, 343, 343, 352, 404, 404, 435, 439, 439, 538, 538, 540, 553, 771, 793, 834], "ζ = 1/4*": [43, 88, 94, 102, 114, 154, 154, 163, 175, 191, 208, 217, 219, 262, 264, 268, 279, 300, 313, 323, 327, 348, 352, 383, 391, 400, 425, 455, 461, 497, 542, 552, 655, 752, 842, 855], "ζ = 1/2": [-106, 57, 62, 78, 110, 120, 123, 127, 142, 216, 241, 249, 253, 260, 284, 284, 295, 358, 360, 393, 397, 408, 420, 422, 425, 431, 438, 442, 446, 463, 541, 554, 710, 714, 896, 901]}, "(0, 0, ζ)": {"ζ = 0": [-77, -77, 0, 0, 0, 25, 25, 122, 122, 154, 154, 158, 168, 170, 196, 196, 247, 270, 270, 304, 324, 343, 343, 352, 352, 404, 404, 439, 456, 538, 538, 553, 553, 714, 793, 837], "ζ = 1/2*": [-63, -63, 28, 28, 39, 46, 46, 122, 122, 146, 146, 157, 160, 165, 199, 199, 257, 257, 259, 300, 327, 343, 343, 357, 357, 405, 405, 429, 464, 536, 536, 555, 555, 714, 791, 838], "ζ = 1": [-56, -56, 32, 32, 56, 87, 87, 124, 124, 127, 127, 152, 155, 163, 203, 203, 244, 244, 272, 292, 330, 343, 343, 361, 361, 405, 405, 422, 468, 534, 534, 556, 556, 714, 790, 839]}}, "density_of_states": {"bin_width_cm-1": 50, "percent_of_modes": [2, 6, 11, 9, 9, 9, 11, 9, 9, 5, 6, 2, 1, 1, 2, 1, 2, 3, 0], "percent_imaginary": 2.0}, "mean_frequency_cm-1": null, "zero_point_energy_meV_per_atom": null, "vibrational_entropy_J_per_K_mol_atoms": null, "isochoric_heat_capacity_J_per_K_mol_atoms": null}, "ground_state": {"method": "r²SCAN", "program": "our DFT code", "energy_above_hull_meV_per_atom": 11, "magnetic_order": "none"}, "notes_on_the_results": {"notes": ["There are imaginary modes at 4 of the 4 wavevectors that were calculated. The lowest calculated mode is 106i cm⁻¹ at q = (1/2, 1/2, 0). It has 82% of its kinetic energy on O and 14% on Li. O moves furthest. So the crystal would distort at 0 K, unless zero-point motion prevents it. Heat can make such a structure stable, which harmonic phonons can't show.", "The sums over the modes don't count as values, since they need every mode to be real. With every imaginary mode, which is 2.0% of all, taken as a real one of the same size, the sums over the zone give a mean frequency of 335 cm⁻¹, a zero-point energy of 62.4 meV per atom, and at 298 K an entropy of 21.6 and a heat capacity of 19.6 J/(K·mol of atoms)."]}, "run_times": {"this_property": ["Our DFT code, r²SCAN single point (12 atoms, 200 k-points): 12 s on 4 vCPUs (AMD EPYC).", "Our DFT code, r²SCAN single point, 37 runs: from 7 s (12 atoms, 200 k-points) to 26 s (24 atoms, 100 k-points) on 16 vCPUs, summing to 9.2 min.", "Our DFT code, r²SCAN DFPT permittivity and Born charges with their ground state (12 atoms, 100 k-points, further k-points of its own for the field's response): 13 s on 16 vCPUs (AMD EPYC).", "phonopy, phonon spectrum and thermal properties from given force constants (12 atoms): 4 s on 4 vCPUs (AMD EPYC).", "phonopy, phonon density of states from given force constants (12 atoms): 3 s on 4 vCPUs (AMD EPYC).", "phonopy, phonon dispersion from given force constants (12 atoms): 2 s on 4 vCPUs (AMD EPYC).", "Together these used 2.5 vCPU-hours."]}}